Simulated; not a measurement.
{"material": "amorphous SiO₂/largely crystalline HfO₂ with an oxide layer of 75% U and 25% Al", "family": "dipole layers between amorphous silica and largely crystalline hafnia", "design": {"dopant": "U", "codopant": "Al", "share": 25}, "added_cations_1e14_per_cm2": {"Al": 1.81, "U": 5.44}, "method": "Learned potentials made this structure. NEP89 quenched the two films, and PET-MAD relaxed them, and then, with every mass set to 25 u, melted the middle of the stack at 5000 K, held it at 3200 K for 4.5 ps, cooled it to 1400 K in 9 ps and then to 100 K, and relaxed it. r²SCAN at 500 eV (PAW, Γ point, dipole correction) then relaxed it for up to 12 steps, towards 0.12 eV/Å. Atoms tagged 0 stayed where the potentials put them, and those tagged 2 moved as one body. The undoped stacks' and crystalline oxides' values were calculated beforehand in the DFT code, with the same PAW files. A threshold shift is the vacuum step of a blank, which is the same stack with a layer of HfO₂, less this stack's.", "check_against_measurements": "This method missed its check: for six elements, differences between mean shifts were 0.32 V off, where 0.25 was allowed and predicting no change gives 0.44. That supports a large change's direction, and not its size. The other quantities are unchecked. Measured with Al alone, in other stacks: +40 mV for each 10¹⁴/cm² (Suarez-Segovia et al., IEEE Electron Device Letters), and +0.12 V for 0.56 nm of its oxide (Zheng et al., IEEE Transactions on Electron Devices, 2022). No measured shift was compared for U.", "limits": "There is no silicon channel, gate metal or fixed charge, and the layer was put at the interface by hand. The potentials have no explicit long-range electrostatics. PET-MAD's energies favour large dipoles more than r²SCAN's do, so it probably exaggerates differences between layers. The slab's free faces can set its gap. The melt's height is fixed by an assumed volume for each oxide, which the added thickness mostly repeats.", "note": "This is one small glass. Its step scatters from glass to glass by 0.6 to 1.2 V, depending on the layer, so only the mean of many is a prediction. A state's shares are as the DFT code divides it among the atoms, and another division would give other shares.", "zero_of_the_shifts": "The blank only adds HfO₂ to HfO₂, which should shift nothing, yet its vacuum step lies 0.26 ± 0.05 V from that of the stack with no layer, for an unknown cause. So the zero of these shifts is unsure by about that much, and those from the blank were mostly more negative than the measured ones. This layer's mean shift is negative from the blank and positive from the stack with no layer, so the calculation doesn't show which way it moves a threshold.", "threshold_shift_of_all_cells_V": {"mean": -0.113, "standard_error": 0.063, "cells": 118, "mean_from_the_stack_with_no_layer": 0.161}, "r2SCAN": {"vacuum_step_hafnia_less_silica_eV": -2.003, "slab_gap_eV": 1.957, "highest_filled_state_shares": {"O": 0.7, "Si": 0.02, "Hf": 0.0, "U": 0.28, "Al": 0.0}, "lowest_empty_state_shares": {"O": 0.1, "Si": 0.0, "Hf": 0.0, "U": 0.9, "Al": 0.0}, "threshold_shift_V": 0.638, "largest_force_left_eV_per_angstrom": 0.676, "dopants": {"Al": {"effective_coordination_number": 4.79, "oxygen_bond_angstrom": 1.845, "share_of_its_oxygens_on_Si": 0.0, "share_of_its_oxygens_on_Hf": 0.8}, "U": {"effective_coordination_number": 3.67, "oxygen_bond_angstrom": 1.929, "share_of_its_oxygens_on_Si": 0.26, "share_of_its_oxygens_on_Hf": 0.3}}, "Si_O_Si_bridges": 43, "oxygens_on_one_Si": 10, "O_O_bonds": 0}, "structure_from_the_learned_potentials": {"cell_angstrom": [10.5, 10.5, 30.0], "elements": "O O O O O Si Si O Si Si Si Si O O O O O O Si O O O Si O Si Si O Si Si O O O O O O Si O O O O Si O O O O Si Si Si O O O Si Si Si O O O O O O O Si O O O Si O O Si Si O O Hf O O O Hf Hf O O O O Hf O O Hf O O Hf O Hf O O O Hf O O O O O Hf Hf O O O O O O O Hf O O O O O O O Hf Hf Hf Hf O O O O O Hf O O Hf Hf O O Hf Hf O O Hf Hf O Hf Hf O O O O O O O O O O O U Al O O O O O O U U O O O O Al O O U U U", "tags": "00011101110100101100001110110011101000110001010010101100001001111000111112211211212111211122221112222112222221121112112221112222221211211211122111111111111111111111111111111", "positions_angstrom": [[0.65, 7.372, 8.673], [7.923, 1.244, 8.902], [8.606, 9.774, 5.889], [0.734, 2.922, 11.912], [3.452, 9.406, 10.046], [7.404, 7.296, 9.972], [7.054, 9.508, 6.332], [6.074, 8.24, 10.216], [8.123, 2.833, 9.25], [2.765, 6.498, 12.788], [3.577, 5.791, 7.264], [2.982, 3.896, 14.232], [9.646, 9.429, 8.197], [1.666, 3.479, 5.337], [8.87, 8.004, 10.152], [0.365, 2.667, 7.435], [7.374, 5.986, 10.913], [8.866, 3.456, 12.666], [6.63, 6.561, 7.067], [2.725, 1.775, 6.959], [2.504, 6.864, 6.665], [7.392, 6.573, 8.512], [2.264, 2.508, 11.765], [2.343, 0.928, 11.297], [6.394, 4.705, 10.998], [6.426, 0.661, 8.639], [5.622, 0.324, 10.006], [7.612, 3.834, 13.576], [10.016, 9.482, 6.629], [9.395, 3.806, 5.564], [9.456, 2.978, 10.117], [6.395, 4.339, 12.586], [4.888, 9.392, 12.24], [0.58, 0.2, 6.446], [5.49, 6.192, 16.232], [1.262, 1.297, 7.448], [8.175, 3.65, 7.877], [7.003, 2.709, 5.638], [6.891, 3.416, 10.143], [2.753, 6.3, 11.162], [0.353, 3.848, 6.288], [1.536, 0.612, 8.877], [5.041, 6.431, 7.356], [5.112, 0.795, 13.89], [3.737, 4.37, 6.518], [4.595, 9.753, 13.791], [5.783, 1.675, 5.947], [3.136, 2.977, 5.953], [0.652, 0.9, 13.852], [4.432, 2.27, 5.22], [2.32, 5.044, 13.327], [7.929, 3.869, 6.291], [3.335, 5.088, 10.239], [2.072, 10.292, 10.164], [6.676, 9.743, 7.905], [6.801, 7.912, 6.162], [5.627, 1.62, 7.582], [6.175, 0.134, 5.506], [3.359, 8.751, 17.42], [0.434, 5.36, 6.905], [0.163, 8.031, 6.212], [10.226, 8.511, 9.411], [0.753, 9.306, 10.464], [4.949, 5.113, 10.416], [4.057, 0.861, 16.375], [0.928, 6.899, 7.118], [2.892, 5.455, 8.696], [7.207, 5.324, 6.18], [5.016, 9.433, 10.63], [9.713, 2.527, 11.659], [2.892, 3.574, 10.685], [8.059, 6.956, 16.222], [5.112, 9.725, 16.866], [1.491, 0.15, 22.767], [10.236, 8.255, 24.777], [6.782, 6.28, 20.994], [7.045, 7.781, 19.465], [3.238, 1.567, 23.25], [6.893, 7.268, 13.21], [10.223, 0.884, 21.077], [6.74, 0.197, 24.722], [1.124, 8.84, 19.782], [10.236, 6.815, 23.254], [6.742, 8.946, 17.807], [0.385, 6.35, 16.178], [1.491, 5.353, 20.546], [4.987, 7.93, 22.963], [8.692, 6.435, 18.998], [1.578, 0.077, 20.61], [3.484, 9.442, 20.29], [4.988, 9.403, 24.352], [8.499, 5.401, 22.768], [3.238, 0.198, 24.723], [8.485, 7.927, 22.966], [1.877, 5.152, 17.156], [5.017, 1.243, 19.046], [2.188, 3.855, 15.625], [6.734, 8.256, 24.78], [4.987, 2.681, 22.96], [6.739, 5.446, 24.722], [4.988, 4.153, 24.351], [3.471, 2.65, 19.512], [8.669, 10.254, 15.041], [10.241, 5.446, 24.727], [3.238, 5.448, 24.725], [3.239, 8.257, 24.778], [8.499, 0.15, 22.768], [1.49, 5.4, 22.768], [10.24, 0.195, 24.725], [6.732, 2.635, 18.689], [6.736, 1.332, 21.181], [8.488, 2.678, 22.965], [3.115, 6.744, 21.125], [7.926, 5.02, 14.623], [9.26, 8.626, 12.817], [1.487, 7.928, 22.967], [5.073, 7.243, 19.341], [2.945, 7.801, 19.173], [3.236, 6.818, 23.252], [6.735, 6.817, 23.254], [1.488, 9.403, 24.353], [1.648, 1.344, 19.111], [9.726, 8.88, 17.802], [3.07, 4.085, 20.868], [4.993, 0.154, 22.767], [10.24, 3.006, 24.774], [8.488, 9.402, 24.352], [6.736, 3.007, 24.776], [1.491, 2.678, 22.963], [1.49, 4.152, 24.352], [8.373, 0.129, 20.674], [3.24, 3.006, 24.777], [0.538, 9.23, 15.347], [4.747, 5.537, 20.474], [6.737, 1.568, 23.252], [7.839, 4.033, 17.404], [5.221, 3.8, 19.568], [8.491, 4.152, 24.352], [5.061, 0.103, 20.712], [6.543, 9.297, 20.677], [8.753, 5.128, 20.646], [10.239, 1.565, 23.251], [4.989, 5.403, 22.766], [3.186, 5.701, 18.805], [10.494, 4.058, 17.382], [5.474, 3.144, 17.073], [6.628, 0.74, 16.588], [9.361, 0.964, 11.864], [7.779, 3.609, 20.019], [5.461, 8.96, 15.009], [10.484, 4.125, 20.358], [4.566, 4.011, 14.586], [2.957, 6.544, 15.939], [5.342, 2.13, 15.43], [0.707, 2.41, 17.966], [7.119, 2.584, 14.458], [8.042, 0.949, 18.854], [8.847, 8.761, 20.138], [3.098, 9.514, 14.337], [3.287, 1.356, 21.143], [2.205, 3.414, 18.166], [6.098, 6.598, 14.62], [8.686, 10.313, 16.976], [2.942, 2.584, 13.235], [10.322, 6.66, 21.106], [1.63, 7.526, 13.35], [4.204, 6.863, 13.44], [10.185, 7.761, 19.422], [10.123, 1.302, 17.143], [1.017, 6.595, 18.799], [10.161, 10.06, 13.279], [9.021, 5.417, 16.721], [1.934, 8.041, 15.443]]}, "structure_after_r2SCAN": {"cell_angstrom": [10.5, 10.5, 30.0], "elements": "O O O O O Si Si O Si Si Si Si O O O O O O Si O O O Si O Si Si O Si Si O O O O O O Si O O O O Si O O O O Si Si Si O O O Si Si Si O O O O O O O Si O O O Si O O Si Si O O Hf O O O Hf Hf O O O O Hf O O Hf O O Hf O Hf O O O Hf O O O O O Hf Hf O O O O O O O Hf O O O O O O O Hf Hf Hf Hf O O O O O Hf O O Hf Hf O O Hf Hf O O Hf Hf O Hf Hf O O O O O O O O O O O U Al O O O O O O U U O O O O Al O O U U U", "tags": "00011101110100101100001110110011101000110001010010101100001001111000111112211211212111211122221112222112222221121112112221112222221211211211122111111111111111111111111111111", "positions_angstrom": [[0.65, 7.372, 8.673], [7.923, 1.244, 8.902], [8.606, 9.774, 5.889], [0.777, 3.04, 11.88], [3.441, 9.418, 9.995], [7.392, 7.304, 9.965], [7.054, 9.508, 6.332], [6.047, 8.234, 10.174], [8.149, 2.83, 9.249], [3.06, 6.357, 12.711], [3.577, 5.791, 7.264], [2.932, 3.675, 14.224], [9.646, 9.429, 8.197], [1.666, 3.479, 5.337], [8.853, 8.004, 10.165], [0.365, 2.667, 7.435], [7.332, 6.021, 10.945], [8.897, 3.603, 12.58], [6.63, 6.561, 7.067], [2.725, 1.775, 6.959], [2.504, 6.864, 6.665], [7.392, 6.573, 8.512], [2.251, 2.465, 11.703], [2.202, 0.858, 11.326], [6.419, 4.698, 11.041], [6.426, 0.661, 8.639], [5.615, 0.331, 10.0], [7.701, 3.852, 13.6], [10.016, 9.482, 6.629], [9.395, 3.806, 5.564], [9.514, 2.984, 10.067], [6.436, 4.409, 12.674], [4.851, 9.388, 12.173], [0.58, 0.2, 6.446], [5.594, 6.048, 15.766], [1.262, 1.297, 7.448], [8.175, 3.65, 7.877], [7.003, 2.709, 5.638], [6.974, 3.41, 10.224], [2.801, 6.218, 11.114], [0.353, 3.848, 6.288], [1.536, 0.612, 8.877], [5.041, 6.431, 7.356], [5.071, 0.746, 13.863], [3.737, 4.37, 6.518], [4.483, 9.737, 13.696], [5.783, 1.675, 5.947], [3.136, 2.977, 5.953], [0.339, 1.472, 14.288], [4.432, 2.27, 5.22], [2.846, 4.86, 13.198], [7.929, 3.869, 6.291], [3.363, 5.002, 10.197], [2.03, 10.247, 10.137], [6.676, 9.743, 7.905], [6.801, 7.912, 6.162], [5.627, 1.62, 7.582], [6.175, 0.134, 5.506], [3.207, 8.614, 17.346], [0.434, 5.36, 6.905], [0.163, 8.031, 6.212], [10.208, 8.494, 9.407], [0.755, 9.264, 10.415], [4.974, 5.004, 10.411], [4.138, 0.723, 16.441], [0.928, 6.899, 7.118], [2.892, 5.455, 8.696], [7.207, 5.324, 6.18], [4.996, 9.428, 10.57], [9.755, 2.634, 11.625], [2.936, 3.461, 10.603], [8.123, 7.138, 16.112], [4.995, 9.5, 16.801], [1.264, 0.286, 22.816], [10.008, 8.391, 24.826], [6.56, 6.394, 21.071], [6.829, 7.869, 19.585], [3.011, 1.702, 23.3], [7.309, 7.673, 13.15], [9.995, 0.996, 21.124], [6.513, 0.333, 24.771], [0.91, 9.007, 19.849], [10.009, 6.951, 23.303], [6.589, 8.839, 17.85], [0.396, 6.4, 16.235], [1.248, 5.487, 20.635], [4.76, 8.066, 23.013], [8.508, 6.583, 19.048], [1.354, 0.232, 20.67], [3.281, 9.579, 20.196], [4.761, 9.539, 24.401], [8.272, 5.537, 22.817], [3.01, 0.333, 24.772], [8.257, 8.063, 23.015], [1.889, 5.04, 17.05], [4.805, 1.398, 19.168], [1.891, 3.891, 15.396], [6.507, 8.392, 24.829], [4.76, 2.817, 23.009], [6.512, 5.582, 24.772], [4.761, 4.288, 24.4], [3.263, 2.762, 19.533], [8.824, 10.205, 15.152], [10.013, 5.582, 24.776], [3.011, 5.584, 24.774], [3.011, 8.393, 24.827], [8.272, 0.286, 22.817], [1.263, 5.536, 22.817], [10.013, 0.331, 24.774], [6.536, 2.658, 18.993], [6.517, 1.49, 21.161], [8.261, 2.814, 23.014], [2.886, 6.868, 21.146], [8.075, 5.026, 14.663], [9.98, 8.866, 12.921], [1.26, 8.064, 23.016], [4.834, 7.329, 19.403], [2.697, 7.868, 19.196], [3.009, 6.953, 23.302], [6.508, 6.953, 23.303], [1.261, 9.538, 24.402], [1.4, 1.602, 19.253], [9.699, 8.81, 17.794], [2.838, 4.202, 20.877], [4.765, 0.29, 22.816], [10.012, 3.141, 24.824], [8.261, 9.537, 24.402], [6.509, 3.143, 24.825], [1.263, 2.814, 23.012], [1.263, 4.287, 24.401], [8.158, 0.247, 20.716], [3.013, 3.142, 24.826], [0.704, 9.304, 15.46], [4.515, 5.635, 20.514], [6.51, 1.704, 23.301], [7.908, 4.309, 17.551], [5.005, 3.94, 19.558], [8.264, 4.288, 24.401], [4.807, 0.187, 20.774], [6.337, 9.421, 20.759], [8.549, 5.287, 20.722], [10.012, 1.701, 23.3], [4.762, 5.538, 22.815], [2.979, 5.714, 18.771], [10.547, 4.1, 17.493], [5.885, 2.926, 17.11], [6.66, 0.367, 16.362], [9.456, 1.085, 11.941], [7.586, 3.749, 20.191], [5.275, 8.857, 14.913], [10.25, 4.274, 20.535], [4.4, 3.581, 14.906], [2.958, 6.432, 15.82], [5.513, 1.949, 15.462], [0.683, 2.408, 17.826], [7.241, 2.548, 14.421], [7.837, 0.988, 18.838], [8.641, 8.935, 20.087], [2.955, 9.54, 14.167], [3.073, 1.455, 21.199], [2.342, 3.204, 17.824], [6.389, 6.766, 14.349], [8.603, 10.24, 17.069], [2.86, 2.401, 13.204], [10.082, 6.843, 21.177], [1.898, 7.258, 13.413], [4.535, 6.83, 13.148], [10.003, 7.883, 19.496], [10.053, 1.21, 17.222], [0.842, 6.736, 18.955], [10.412, 10.45, 13.511], [9.007, 5.571, 16.766], [1.931, 7.949, 15.378]]}, "run_times": ["melt and quench of 2 cells with the learned potential PET-MAD, 64 runs (173 atoms): 2,999 to 6,741 s each on 4 vCPUs (AMD EPYC, Intel Xeon).", "r²SCAN relaxation, 126 runs (173 atoms): 633 to 6,068 s each on 16 vCPUs (AMD EPYC, Intel Xeon).", "HSE06 single point, 4 runs (173 atoms): 687 to 966 s each on 16 vCPUs (AMD EPYC, Intel Xeon)."]}